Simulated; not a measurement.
{"formula": "Zr2Ni2Zn", "space_group": "Immm", "property": "plasma frequency and Fermi velocity", "method": {"name": "r²SCAN", "program": "The DFT code and BoltzTraP2 26.3.1", "known_error": "In our tests on 28 metals, its plasma frequencies missed the measured ones by 13% in the median and were mostly too high, most of all in the magnets Fe and FeSn, at 1.7 and 2.6 times the measured."}, "notes": ["BoltzTraP2 interpolated the bands from 476 irreducible k-points. The sums over the Fermi surface are at 300 K, without spin–orbit coupling. The plasma frequency is Drude's, unscreened. All electrons are taken to have one mean free path λ, which isn't calculated. Correlations that make electrons heavier are left out."], "caution": "The crystal's structure or ground state is in some doubt; see the notes after the results.", "structure": {"cell": {"a": 4.029, "b": 5.166, "c": 7.61}, "sites": [["Zr", "4i", 0, 0, 0.2966], ["Ni", "4g", 0, 0.27, 0], ["Zn", "2b", 0, 0.5, 0.5]], "relaxed_in": "r²SCAN", "starting_structure": "a calculated one from the Alexandria database"}, "values": {"plasma_frequency_eV": 3.94, "rms_fermi_velocity_1e5_m_per_s": 3.34, "resistivity_times_mean_free_path_1e-16_ohm_m2": 11.8, "lowest_plasma_frequency_eV": 2.99, "highest_plasma_frequency_eV": 4.86, "resistivity_times_mean_free_path_along_best_axis_1e-16_ohm_m2": 9.07, "resistivity_times_mean_free_path_along_worst_axis_1e-16_ohm_m2": 17.5}, "ground_state": {"method": "r²SCAN", "program": "dft", "energy_above_hull_meV_per_atom": 28, "magnetic_order": "none"}, "notes_on_the_results": {"notes": ["The plasma frequency is 4.86 eV along a, 3.76 along c and 2.99 along b, with a root mean square of 3.94. On their own k-mesh, these sums have 0.85 states per eV and atom at the Fermi level.", "The resistivity times λ is 9.07 × 10⁻¹⁶ Ω m² along a, 11.6 along c and 17.5 along b, with a harmonic mean of 11.8.", "The remaining notes are on the crystal's structure and ground state.", "Another structure of this formula, one from OQMD in space group P4/mbm, lies 18 meV per atom below the crystal."]}, "run_times": {"this_property": ["r²SCAN single point with band energies, 3 runs (5 atoms, 576 k-points): from 20 s (bands at 320 k-points) to 36 s (bands at 476 k-points) on 4 vCPUs, summing to 81 s.", "BoltzTraP2, band interpolation and Boltzmann transport, 2 runs (5 atoms, 5 bands): 5 s (152 irreducible k-points) and 6 s (476 irreducible k-points) on 4 vCPUs (AMD EPYC).", "Together these used 6.1 vCPU-minutes."]}}